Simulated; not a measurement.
{"formula": "Ba5(BO3)3(CN)", "space_group": "C222_1", "property": "spin–orbit splittings at the band edges", "method": {"name": "r²SCAN with spin–orbit coupling", "program": "dft", "known_error": "In our tests on 11 semiconductors with no atom heavier than tellurium, r²SCAN's split-off energies were typically 5% under the measured ones (in Carrier and Wei, arXiv:cond-mat/0403409), while its gaps are usually too narrow, and its spin splittings have had only one test against measurement (Sakano et al., arXiv:1205.3005)."}, "notes": ["The bands, and so the gap, were made self-consistent with spin–orbit coupling, with no atom moved.", "Coordinates of k are in the reciprocal axes of the conventional cell.", "The remaining notes are on the crystal's structure and ground state.", "The gap in r²SCAN is typically 20 to 30% too narrow, by our tests."], "values": {"r²SCAN_gap_without_the_coupling_eV": 3.85, "r²SCAN_gap_with_the_coupling_eV": 3.84, "valence_top_at": "zone-boundary point k = (0, 1, 0)", "conduction_bottom_at": "near k = (0, 1, 0.25)", "valence_spin_splitting_meV": 0, "valence_spin_splitting_coefficient_α_eV_Å": "under 0.05", "conduction_spin_splitting_meV": 16, "conduction_spin_splitting_coefficient_α_eV_Å": "under 0.05"}, "structure": {"cell": {"a": 10.475, "b": 14.746, "c": 8.013}, "sites": [["Ba", "4a", 0.2412, 0, 0], ["Ba", "4b", 0, 0.3609, 0.25], ["Ba", "4b", 0, 0.6449, 0.25], ["Ba", "8c", 0.1361, 0.1282, 0.434], ["B", "4a", 0.6268, 0, 0], ["B", "8c", 0.1948, 0.2102, 0.0306], ["C", "4b", 0, 0.8835, 0.25], ["O", "4a", 0.494, 0, 0], ["O", "8c", 0.1209, 0.1484, 0.117], ["O", "8c", 0.1448, 0.2941, 0.9912], ["O", "8c", 0.1799, 0.3119, 0.488], ["O", "8c", 0.1909, 0.4984, 0.1511], ["N", "4b", 0, 0.9629, 0.25]], "relaxed_in": "r²SCAN", "starting_structure": "a calculated one from the Materials Project"}, "ground_state": {"method": "r²SCAN", "program": "dft", "energy_above_hull_meV_per_atom": 20, "magnetic_order": "none"}, "notes_on_the_results": {"notes": ["Without the coupling, neither edge is a threefold level that lies clear of the other bands, so no split-off energy is given.", "Spins at the valence edge: the band's two branches lie within 1 meV of each other. Near the zone-boundary point k = (0, 1, 0) they have no splitting that is linear in k, or one with a coefficient under 0.05 eV Å. The fit gives about 0.012, which is too small to be resolved here.", "Spins at the conduction edge: the band's two branches lie 16 meV apart. The edge lies 0.196 Å⁻¹ from the zone-boundary point k = (0, 1, 0), where time reversal makes them meet, and 10 meV lower than the band there. Near that point they have no splitting that is linear in k, or one with a coefficient under 0.05 eV Å. The fit gives about 0.046, which is too small to be resolved here."]}, "run_times": {"this_property": ["r²SCAN+SOC single point with band energies (38 atoms, 3×3×3 k-mesh, with a search for the band edges over many further k-points): 4.9 min on 16 vCPUs (AMD EPYC)."]}}